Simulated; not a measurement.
{"formula": "LaMnSi", "space_group": "P4/nmm", "property": "orbital make-up of the electronic states", "method": {"name": "r²SCAN, with Löwdin's projections of the states", "program": "our DFT code", "known_error": "In our tests on 61 crystals, our DFT code and VASP agreed within 0.05 eV on a centre and 1 point on a share nine times in ten, but another choice of orbitals often changes a share by 10 to 60% of itself, and typically moves a centre by 0.1 eV, or by 0.3 for an early metal's d and 0.7 for a metal's p."}, "notes": ["Our DFT code projects the states on free atoms' orbitals, made orthogonal by Löwdin's method, and our own script averages over energy, so counts and shares are approximate.", "A shell's centre is the mean energy of the middle 80% of its filled states, over all its element's atoms, and its marks are the means around their 10% and 90% points. Its count includes its share of the bonds, so a formally empty shell has one too.", "Energies are from the Fermi level, and states are counted down to −12 eV, or −17 for La 5d and Si 3p. A shell may have gaps between its marks, so its centre is a mean and needn't be a level. Weight in a distant band can pull a mark far out, and the centre too.", "Densities of states are of both spins, and are converged to about 5%, except beside narrow peaks and in dips. Those at the Fermi level are averaged over about 0.1 eV, so beside a steep edge they take in its tail.", "The rest of the states lies in shells that aren't named, such as most elements' outer s, or in no orbital, as between the atoms. Most metals' empty p shells aren't projected on, so their neighbours' counts and shares take in part of that weight.", "The d shell of La is wide enough to take in part of the neighbours' states, so its weight in the filled states and at the Fermi level can be too high.", "The f shell of La is empty in the free atom, so its count is mixed in from other states, and its weight in the filled states and at the Fermi level depends much on the projection.", "The remaining notes are on the crystal's structure and ground state.", "r²SCAN can give a metal moments that are too large, or that the real one lacks, and can choose the wrong order.", "r²SCAN's large moments on Mn made several metals' volumes over 5% too large in our tests."], "values": {"filled_shells": {"La 5d": {"electrons_per_atom": 2.3, "centre_eV": -1.92, "lower_mark_eV": -6.1, "upper_mark_eV": -0.2}, "La 4f": {"electrons_per_atom": 0.2, "centre_eV": -1.53, "lower_mark_eV": -4.5, "upper_mark_eV": -0.2}, "Mn 3d": {"electrons_per_atom": 5.5, "centre_eV": -3.19, "lower_mark_eV": -4.2, "upper_mark_eV": -1.2}, "Si 3p": {"electrons_per_atom": 3.3, "centre_eV": -2.5, "lower_mark_eV": -4.4, "upper_mark_eV": -1.0}}, "states_at_the_fermi_level_per_eV_per_atom": 0.32, "mean_states_per_eV_per_atom_in_ranges_from_the_fermi_level": {"−1.5 to 0 eV": 0.62, "−0.3 to 0 eV": 0.68, "0 to 0.3 eV": 0.27, "0 to 1.5 eV": 0.92}, "shares_at_the_fermi_level_percent": {"La 5d": 49, "Mn 3d": 27, "Si 3p": 10, "La 4f": 5, "the rest": 9}, "states_at_the_fermi_level_per_eV_per_atom_of_its_element": {"La 5d": 0.48, "La 4f": 0.045, "Mn 3d": 0.26, "Si 3p": 0.095}}, "structure": {"origin_choice": 2, "cell": {"a": 4.203, "c": 7.539}, "sites": [["La", "2c", 0.25, 0.25, 0.3302], ["Mn", "2a", 0.75, 0.25, 0], ["Si", "2c", 0.25, 0.25, 0.8067]], "relaxed_in": "r²SCAN", "starting_structure": "a calculated one from the Materials Project"}, "ground_state": {"method": "r²SCAN", "program": "our DFT code", "energy_above_hull_meV_per_atom": 0, "magnetic_order": "antiferromagnetic"}, "notes_on_the_results": {"notes": ["Within 1.5 eV of the Fermi level the density of states, per eV and atom and averaged over about 0.1 eV, is highest (1.43) at +0.70 eV. Within 1.5 eV of the Fermi level it is lowest (0.23) at +0.10 eV."]}, "run_times": {"this_property": ["Our DFT code, r²SCAN single point with density of states (6 atoms, 405 k-points, 2,304-point k-mesh for the density of states, spin-polarised): 25 s on 16 vCPUs (AMD EPYC)."]}}